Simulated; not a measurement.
{"formula": "BaRhGa6", "space_group": "P4/mmm", "property": "optical response and colour of a metal", "method": {"name": "r²SCAN", "program": "dft", "known_error": "In our tests on 21 metals, its reflectance near 633 nm missed the measured one by 4 percentage points in the median, but by 19 to 28 in copper, TiN and AuAl₂, and in an earlier test by 38 in VN."}, "notes": ["The spectrum is that of independent particles, without local fields or spin–orbit coupling. The free electrons' damping isn't calculated, but taken as 0.1 eV. The transitions between bands are smeared by 0.1 eV, and their lifetimes, which would smooth peaks and dips, are left out.", "A reflectance is a flat surface's at normal incidence, and the colour is that of its mirror reflection in daylight. They and ε are means over polarisations. The film is free-standing and has that mean ε, and the sunlight is AM1.5G. The sphere is far smaller than the wavelength, and a value for a range is a mean over photon energy. The dip is the lowest clear local minimum from 390 to 750 nm, and its place is only rough.", "The lowest plasmon is taken as the first energy at which ε₁ rises through zero with an ε₂ under 2, or under 5 if that zero is sharp. The strongest peak of energy loss can lie far higher. Over 8 eV ε₁ often grazes zero, so the plasmon can be many eV wide, and another zero could have counted. Its energy hasn't been tested against measurement."], "structure": {"cell": {"a": 4.397, "c": 8.224}, "sites": [["Ba", "1a", 0, 0, 0], ["Rh", "1b", 0, 0, 0.5], ["Ga", "2h", 0.5, 0.5, 0.1565], ["Ga", "4i", 0, 0.5, 0.3383]], "relaxed_in": "r²SCAN", "starting_structure": "a calculated one from the Alexandria database"}, "values": {"unscreened_plasma_energy_of_free_electrons_eV": 4.91, "least_unscreened_plasma_energy_over_polarisations_eV": 3.45, "polarisation_of_plasmon_and_onset": "across c", "lowest_plasmon_eV": 12.71, "interband_onset_eV": null, "reflectance_percent": {"450 nm": 50, "550 nm": 56, "633 nm": 62, "650 nm": 63}, "permittivity_at_633_nm": {"ε1": -9.9, "ε2": 20}, "dip_in_reflectance": {"wavelength_nm": 460, "reflectance_percent": 50}, "interband_ε2": {"0.5 eV": 66, "0.75 eV": 60, "1 eV": 44, "1.25 eV": 27, "1.5 eV": 21, "2 eV": 18, "3 eV": 14, "5 eV": 7.0}, "plasmonic_quality_−ε1/ε2_at_633_nm": 0.49, "colour_CIELAB": {"L*": 80, "a*": 3, "b*": 6, "C*": 7}, "sunlight_absorbed_by_an_opaque_piece_percent": 36, "daylight_through_a_10_nm_film_percent": 29, "width_of_hyperbolic_range_eV": 0.0, "absorption_of_a_small_sphere_in_water_um2_per_um3": {"400 to 700 nm": 17, "700 to 1350 nm": 4.9}, "mean_interband_ε2_from_800_to_2500_nm": 43}, "ground_state": {"method": "r²SCAN", "program": "dft", "energy_above_hull_meV_per_atom": 33, "magnetic_order": "none"}, "notes_on_the_results": {"notes": ["The free electrons' plasma energy is 4.91 eV (5.5 across c and 3.5 along c). The plasmon is given for light polarised across c, where the crystal conducts best. With the transitions between bands, the lowest plasmon lies at 12.71 eV, where that polarisation's ε₁ rises through zero and ε₂, with the free electrons' part, is 0.52.", "For light polarised across c, the ε₂ of the transitions between bands is already over 1 at 0.3 eV, the lowest energy that is looked at, so no onset is given. A clear window, in which it stays under 1 just above the plasmon, is looked for only where the plasmon lies under 5 eV.", "At 633 nm, by axis, ε is −13 + 25i across c and −3.0 + 11i along c. Depending on the polarisation, it reflects 69% across c and 50% along c, a contrast of 19 points.", "The absorption of a small sphere of it in water has no strong, clear peak between 0.5 and 5 eV, but rises to 79 μm² per μm³ by 5 eV. The sphere's plasmon needs ε₁ near −3.5 and a small ε₂.", "From 2.10 eV to 3.22 eV, ε₁ is negative for one polarisation and positive for another, and that is the widest of several such stretches. But to count as hyperbolic it has to be larger in size than ε₂ in both, and no such range is 0.05 eV wide. Within that stretch it comes nearest at 2.59 eV, where ε is −5.0 + 12i across c and 5.1 + 13i along c."]}, "run_times": {"this_property": ["r²SCAN single point with independent-particle optics (8 atoms, 384 k-points, 192-point k-mesh for the optics, 111 bands, k·p interpolation between the k-points): 53 s on 4 vCPUs (AMD EPYC)."]}}